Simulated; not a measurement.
{"formula": "La3Pt4", "space_group": "R-3", "property": "optical response and colour of a metal", "method": {"name": "r²SCAN", "program": "dft", "known_error": "In our tests on 21 metals, its reflectance near 633 nm missed the measured one by 4 percentage points in the median, but by 19 to 28 in copper, TiN and AuAl₂, and in an earlier test by 38 in VN."}, "notes": ["The spectrum is that of independent particles, without local fields or spin–orbit coupling. The free electrons' damping isn't calculated, but taken as 0.1 eV. The transitions between bands are smeared by 0.1 eV, and their lifetimes, which would smooth peaks and dips, are left out.", "A reflectance is a flat surface's at normal incidence, and the colour is that of its mirror reflection in daylight. They and ε are means over polarisations. The film is free-standing and has that mean ε, and the sunlight is AM1.5G. The sphere is far smaller than the wavelength, and a value for a range is a mean over photon energy.", "r²SCAN misplaces the f levels of La, so the transitions from or to them are unreliable.", "The lowest plasmon is taken as the first energy at which ε₁ rises through zero with an ε₂ under 2, or under 5 if that zero is sharp. The strongest peak of energy loss can lie far higher. Over 8 eV ε₁ often grazes zero, so the plasmon can be many eV wide, and another zero could have counted. Its energy hasn't been tested against measurement."], "values": {"unscreened_plasma_energy_of_free_electrons_eV": 2.46, "least_unscreened_plasma_energy_over_polarisations_eV": 2.07, "polarisation_of_plasmon_and_onset": "along c", "lowest_plasmon_eV": 12.02, "interband_onset_eV": null, "reflectance_percent": {"450 nm": 46, "550 nm": 50, "633 nm": 53, "650 nm": 53}, "permittivity_at_633_nm": {"ε1": 3.3, "ε2": 22}, "interband_ε2": {"0.5 eV": 59, "0.75 eV": 36, "1 eV": 30, "1.25 eV": 25, "1.5 eV": 22, "2 eV": 21, "3 eV": 15, "5 eV": 9.9}, "colour_CIELAB": {"L*": 76, "a*": 2, "b*": 4, "C*": 4}, "sunlight_absorbed_by_an_opaque_piece_percent": 47, "daylight_through_a_10_nm_film_percent": 25, "width_of_hyperbolic_range_eV": 0.0, "absorption_of_a_small_sphere_in_water_um2_per_um3": {"400 to 700 nm": 14, "700 to 1350 nm": 5.0}, "mean_interband_ε2_from_800_to_2500_nm": 32}, "structure": {"cell": {"a": 13.935, "c": 5.828}, "sites": [["La", "18f", 0.0419, 0.2085, 0.2413], ["Pt", "3a", 0, 0, 0], ["Pt", "3b", 0, 0, 0.5], ["Pt", "18f", 0.0545, 0.4452, 0.3876]], "relaxed_in": "r²SCAN", "starting_structure": "a calculated one from the Materials Project"}, "ground_state": {"method": "r²SCAN", "program": "dft", "energy_above_hull_meV_per_atom": 0, "magnetic_order": "none"}, "notes_on_the_results": {"notes": ["The free electrons' plasma energy is 2.46 eV (2.1 across c and 3.1 along c). The plasmon is given for light polarised along c, where the crystal conducts best. That polarisation's ε₁ first rises through zero at 1.05 eV, but with an ε₂ of 31 that is too damped to count as a plasmon. The lowest zero that is sharp, or has little loss, is the plasmon at 12.02 eV.", "For light polarised along c, the ε₂ of the transitions between bands is already over 1 at 0.3 eV, the lowest energy that is looked at, so no onset is given. A clear window, in which it stays under 1 just above the plasmon, is looked for only where the plasmon lies under 5 eV.", "At 633 nm, depending on the polarisation, it reflects 51% across c and 55% along c, a contrast of 4 points.", "The absorption of a small sphere of it in water has no strong, clear peak between 0.5 and 5 eV, but rises to 53 μm² per μm³ by 5 eV. The sphere's plasmon needs ε₁ near −3.5 and a small ε₂.", "From 0.68 eV to 1.05 eV, ε₁ is negative for one polarisation and positive for another, and that is the widest of several such stretches. But to count as hyperbolic it has to be larger in size than ε₂ in both, and no such range is 0.05 eV wide. Within that stretch it comes nearest at 0.92 eV, where ε is 8.7 + 30i across c and −3.2 + 37i along c."]}, "run_times": {"this_property": ["r²SCAN single point with independent-particle optics (14 atoms, 200 k-points, 204 empty bands): 4.0 h on 16 vCPUs (AMD EPYC)."]}}